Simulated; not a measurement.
{"formula": "NaCaB5O9", "space_group": "P2_1/c", "property": "effective masses", "method": {"name": "r²SCAN without spin–orbit coupling or phonons, as the bare bands' conductivity masses, averaged over each edge's carriers at 300 K", "program": "The DFT code and BoltzTraP2 26.3.1", "known_error": "We have no test on bands as narrow as its holes', whose masses depend strongly on the functional, and whose real carriers often hop as small polarons, while in our tests the electrons' masses of 12 semiconductors were 8% off HSE06's."}, "notes": ["A carrier's mass is the harmonic mean over directions.", "The distance to the next band is the least at one k-point, among the states within 0.1 eV of the edge.", "The remaining notes are on the crystal's structure and ground state.", "The gap in r²SCAN is typically 20 to 30% too narrow, by our tests."], "values": {"electron_mass_mₑ": 0.67, "electron_masses_by_direction_mₑ": {"at 5° from c": 0.54, "along b": 0.69, "at 5° from the normal to the bc plane": 0.86}, "electron_density_of_states_mass_mₑ": 0.67, "effective_density_of_conduction_states_at_300_K_per_cm3": 1.4e+19, "conduction_bottom_at": "Γ", "distance_to_the_next_conduction_band_eV": 0.46, "hole_mass_mₑ": 9.6, "hole_masses_by_direction_mₑ": {"along b": 6.4, "at 19° from the normal to the bc plane": 11, "at 19° from c": 16}, "hole_density_of_states_mass_mₑ": 9.5, "effective_density_of_valence_states_at_300_K_per_cm3": 7.4e+20, "valence_top_at": "Γ", "distance_to_the_next_valence_band_eV": 0.0}, "structure": {"cell": {"a": 6.429, "b": 13.825, "c": 7.821, "beta": 108.91}, "sites": [["Na", "4e", 0.0268, 0.0891, 0.3428], ["Ca", "4e", 0.3997, 0.7378, 0.4292], ["B", "4e", 0.0695, 0.1411, 0.8781], ["B", "4e", 0.0928, 0.2457, 0.6277], ["B", "4e", 0.2725, 0.546, 0.7303], ["B", "4e", 0.3532, 0.1097, 0.7392], ["B", "4e", 0.4151, 0.5622, 0.1691], ["O", "4e", 0.0172, 0.7208, 0.7561], ["O", "4e", 0.0252, 0.1694, 0.0418], ["O", "4e", 0.054, 0.5534, 0.6911], ["O", "4e", 0.2558, 0.1886, 0.602], ["O", "4e", 0.2768, 0.0155, 0.659], ["O", "4e", 0.3027, 0.1291, 0.9029], ["O", "4e", 0.3429, 0.654, 0.1482], ["O", "4e", 0.3621, 0.0426, 0.2952], ["O", "4e", 0.4055, 0.6222, 0.7185]], "relaxed_in": "r²SCAN", "starting_structure": "a calculated one from the Open Quantum Materials Database"}, "ground_state": {"method": "r²SCAN", "program": "dft", "energy_above_hull_meV_per_atom": 2, "magnetic_order": "none"}, "run_times": {"this_property": ["r²SCAN single point with band energies, 7 runs (64 atoms, 20 k-points): from 12 s (bands at 1 k-point) to 2.0 min (bands at 320 k-points) on 16 vCPUs (AMD EPYC), summing to 8.0 min.", "BoltzTraP2, band interpolation and Boltzmann transport (64 atoms, 14 bands, 527 irreducible k-points): 14 s on 4 vCPUs (AMD EPYC).", "Together these used 2.1 vCPU-hours."]}}